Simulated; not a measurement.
{"formula": "WRu2Pt", "space_group": "P4/mmm", "property": "plasma frequency and Fermi velocity", "method": {"name": "r²SCAN", "program": "The DFT code and BoltzTraP2 26.3.1", "known_error": "In our tests on 28 metals, its plasma frequencies missed the measured ones by 13% in the median and were mostly too high, most of all in the magnets Fe and FeSn, at 1.7 and 2.6 times the measured."}, "notes": ["BoltzTraP2 interpolated the bands from 320 irreducible k-points. The sums over the Fermi surface are at 300 K, without spin–orbit coupling. The plasma frequency is Drude's, unscreened. All electrons are taken to have one mean free path λ, which isn't calculated. Correlations that make electrons heavier are left out."], "values": {"plasma_frequency_eV": 5.67, "rms_fermi_velocity_1e5_m_per_s": 6.7, "resistivity_times_mean_free_path_1e-16_ohm_m2": 11.0, "lowest_plasma_frequency_eV": 5.34, "highest_plasma_frequency_eV": 5.83, "resistivity_times_mean_free_path_along_best_axis_1e-16_ohm_m2": 10.3, "resistivity_times_mean_free_path_along_worst_axis_1e-16_ohm_m2": 12.7}, "structure": {"cell": {"a": 3.9, "c": 3.777}, "sites": [["W", "1a", 0, 0, 0], ["Ru", "2e", 0, 0.5, 0.5], ["Pt", "1c", 0.5, 0.5, 0]], "relaxed_in": "r²SCAN", "starting_structure": "a calculated one from the Alexandria database"}, "ground_state": {"method": "r²SCAN", "program": "dft", "energy_above_hull_meV_per_atom": 69, "magnetic_order": "none"}, "notes_on_the_results": {"notes": ["The plasma frequency is 5.83 eV in the ab plane and 5.34 along c, with a root mean square of 5.67. On their own k-mesh, these sums have 0.39 states per eV and atom at the Fermi level.", "The resistivity times λ is 10.3 × 10⁻¹⁶ Ω m² in the ab plane and 12.7 along c, with a harmonic mean of 11.0.", "The remaining notes are on the crystal's structure and ground state.", "The crystal lies 69 meV per atom above another structure of this formula, one from our own calculations in space group Cmcm."]}, "run_times": {"this_property": ["r²SCAN single point with band energies, 3 runs (4 atoms, 686 k-points): from 4 s (bands at 129 k-points) to 8 s (bands at 320 k-points) on 4 vCPUs (AMD EPYC), summing to 18 s.", "BoltzTraP2, band interpolation and Boltzmann transport, 2 runs (4 atoms, 8 bands): 14 s (129 irreducible k-points) and 18 s (320 irreducible k-points) on 4 vCPUs (Intel Xeon).", "Together these used 3.3 vCPU-minutes."]}}